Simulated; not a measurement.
{"property": "how strain changes a hop's barrier", "host": "fcc Rh", "formula": "Rh", "defect": "an interstitial B", "symbol": "B_i", "method": "Plane-wave PAW DFT, in a supercell of 108 sites with 4×4×4 k-points, Methfessel–Paxton smearing of 0.2 eV and the defect's own symmetry, at 0 K and without vibrations, dispersion or spin–orbit coupling. The starts are the lowest form and the highest saddle of the lowest path for long-range travel that a search with elastic bands had found in r²SCAN, without strain and with an older build. PBEsol relaxed the atoms to 0.005 eV/Å without strain, and to 0.01 at each strain of the series. The saddle, to twice those forces, came from a minimum-mode search on 2×2×2 k-points that tested its curvature and order once but not its ends, and was mostly followed by relaxations across that mode and our own Newton steps along it. r²SCAN and RPBE each moved the atoms again, without strain. Each method has its own lattice and elastic constants, and its cutoff's middle is 390 eV in PBEsol, 450 eV in r²SCAN and 390 eV in RPBE. Each relaxed cell was searched for lower electronic states of that symmetry. A strained one starts from the unstrained structure and magnetic order, so another form may come lower under strain. Dipoles come from the stress less the perfect supercell's, averaged over the defect's own symmetry.", "known_error": "This kind missed its check against measurements. The main methods missed five measured migration volumes, all small and four of them in metals, by 93% of their mean size on average, and one in its sign. PBEsol came within 15% on average of ten activation volumes of diffusion in Cu, Ag, Au and Al, but those are mostly the vacancy's formation. Five interstitials' anisotropies at rest in bcc metals came within 4% on average, though four were measured only as one range. No compound or saddle's anisotropy was checked. The k-mesh suits the barrier and the migration volume, in which its error mostly cancels, but is coarse for each state's own relaxation volume and dipole. ", "definitions": "Strain and stress are positive in tension. The conventional cell's a lies along x and its b in the plane of x and y, and tensors are listed as xx, yy, zz, yz, xz and xy. The elastic dipole is minus the formation energy's slope in the strain, with the atoms' chemical potentials fixed. The relaxation volume is that energy's slope in the pressure, where 1 Å³ is 6.24 meV/GPa. It's the crystal's change of volume at a fixed number of sites. An atom's listed neighbours are only its nearest, and may leave out bonds that are over about a tenth longer. The barrier is the saddle's energy over the lowest form's, which needn't lie beside it, and leaves out the defect's formation. The migration dipole is the saddle's less the mean over the lowest form's orientations, and a positive migration volume means that pressure raises the barrier. Under biaxial strain the crystal is a film on the named plane with a free face, and under uniaxial stress a bar along the named direction with free sides, both by linear elasticity. Slopes are for the printed orientation under each equivalent plane or direction. The series takes at each sign the one that lowers the energy most, as if the defect could turn, and does so for the form and the saddle separately, so it gives the easiest copy of this hop, which needn't be enough for long-range travel. The barrier's slopes hold only while a strain splits the lowest form's orientations by less than kT.", "notes": ["The series has no value for the saddle at a biaxial strain of +1% and a biaxial strain of +2%, since its run didn't finish."], "host_crystal": {"space_group": "Fm-3m", "a_b_c_Å": {"PBEsol": [3.78, 3.78, 3.78], "r²SCAN": [3.8, 3.8, 3.8], "RPBE": [3.853, 3.853, 3.853]}, "volume_per_atom_Å3": {"PBEsol": 13.5, "r²SCAN": 13.72, "RPBE": 14.3}, "bulk_modulus_GPa": {"PBEsol": 296, "r²SCAN": 282, "RPBE": 239}, "elastic_constants_in_PBEsol_GPa": {"C11": 473, "C12": 208, "C44": 214}}, "lowest_form": {"structure_in_PBEsol": {"point_group_within_0.04_Å": "m-3m", "in_words": "One B lies between the sites, with 6 Rh at 2.02 Å.", "nearest_atoms_Å": ["B 0.00 0.00 0.00", "Rh -2.02 0.00 0.00", "Rh 0.00 2.02 0.00", "Rh 0.00 0.00 2.02", "Rh 0.00 0.00 -2.02", "Rh 0.00 -2.02 0.00", "Rh 2.02 0.00 0.00"]}, "Bader_charges_and_volumes_in_PBEsol": "B +0.33 e and 4.9 Å³", "elastic_dipole_eV": {"PBEsol": [15.9, 15.9, 15.9, 0.0, 0.0, 0.0], "r²SCAN": [15.3, 15.3, 15.3, 0.0, 0.0, 0.0], "RPBE": [13.4, 13.4, 13.4, 0.0, 0.0, 0.0]}, "relaxation_volume_Å3": {"PBEsol": 8.6, "r²SCAN": 8.7, "RPBE": 9.0}}, "saddle": {"structure_in_PBEsol": {"point_group_within_0.04_Å": "3m", "in_words": "One B lies between the sites, with 4 Rh at 1.87 to 1.97 Å.", "nearest_atoms_Å": ["B 0.00 0.00 0.00", "Rh -0.98 1.26 0.98", "Rh -0.98 -0.98 -1.26", "Rh 1.26 -0.98 0.98", "Rh 1.14 1.14 -1.14"]}, "Bader_charges_and_volumes_in_PBEsol": "B +0.80 e and 4.6 Å³", "elastic_dipole_eV": {"PBEsol": [21.5, 21.5, 21.5, 3.2, 3.2, -3.2], "r²SCAN": [20.9, 20.9, 20.9, 3.3, 3.3, -3.3], "RPBE": [18.6, 18.6, 18.6, 2.8, 2.8, -2.8]}, "relaxation_volume_Å3": {"PBEsol": 11.6, "r²SCAN": 11.9, "RPBE": 12.4}}, "hop": {"largest_moves_between_its_ends": "B by (1.9, 0.0, -1.9) Å", "barrier_eV": {"PBEsol": 2.31, "r²SCAN": 2.16, "RPBE": 2.05}, "migration_dipole_eV": {"PBEsol": [5.6, 5.6, 5.6, 3.2, 3.2, -3.2], "r²SCAN": [5.6, 5.6, 5.6, 3.3, 3.3, -3.3], "RPBE": [5.2, 5.2, 5.2, 2.8, 2.8, -2.8]}, "migration_volume_Å3": {"PBEsol": 3.0, "r²SCAN": 3.2, "RPBE": 3.5}, "slopes_of_the_barrier": {"meV_per_%_of_biaxial_strain": {"(1 1 1), (1 -1 -1), (1 -1 1)": {"PBEsol": -49, "r²SCAN": -47, "RPBE": -49}, "(1 1 -1)": {"PBEsol": -182, "r²SCAN": -184, "RPBE": -162}}, "meV_per_%_of_strain_under_uniaxial_stress": {"[1 0 0], [0 1 0], [0 0 1]": {"PBEsol": -22, "r²SCAN": -22, "RPBE": -21}}}, "classical_rates_with_an_assumed_prefactor_of_1e13_per_s": {"at_400_°C": {"log10_of_hops_per_s": {"PBEsol": -4.3, "r²SCAN": -3.2, "RPBE": -2.4}, "factor_at_1_GPa_of_pressure": {"PBEsol": 0.72, "r²SCAN": 0.71, "RPBE": 0.69}, "range_of_the_methods_in_decades": 1.9}}}, "agreement_of_the_methods": "Each of the defect's volumes and slopes has 3 methods. Of the 6 that aren't close to zero, they agree on every sign, and their range is a median 6% of the largest size.", "series_in_PBEsol": {"hydrostatic_pressure": {"volume_change_%": [-1.5, 0.0, 1.5], "pressure_GPa": [4.63, 0.0, -4.26], "lowest_form": {"mean_distance_from_B_to_its_6_nearest_Rh_Å": [2.008, 2.017, 2.027]}, "saddle": {"mean_distance_from_B_to_its_4_nearest_Rh_Å": [1.888, 1.897, 1.906]}, "barrier_eV": [2.392, 2.306, 2.224]}, "biaxial_strain_on_(1 1 1)_unless_another_is_named": {"strain_%": [-2.0, -1.0, 0.0, 1.0, 2.0], "stress_GPa": [-14.8, -6.96, 0.0, 6.14, 11.53], "volume_change_per_unit_strain": 1.47, "lowest_form": {"mean_distance_from_B_to_its_6_nearest_Rh_Å": [2.0, 2.008, 2.017, 2.027, 2.038]}, "saddle": {"mean_distance_from_B_to_its_4_nearest_Rh_Å": [1.891, 1.891, 1.897, null, null]}, "barrier_eV": [2.226, 2.306, 2.306, null, null]}, "uniaxial_stress_along_[1 0 0]_unless_another_is_named": {"strain_%": [-1.0, 0.0, 1.0], "stress_GPa": [-3.49, 0.0, 3.43], "volume_change_per_unit_strain": 0.39, "lowest_form": {"mean_distance_from_B_to_its_6_nearest_Rh_Å": [2.015, 2.017, 2.02]}, "saddle": {"mean_distance_from_B_to_its_4_nearest_Rh_Å": [1.895, 1.897, 1.899]}, "barrier_eV": [2.322, 2.306, 2.278]}}, "run_times": ["PBEsol relaxation and search for lower states of the perfect supercell, in the DFT code (108 atoms): 56 s on 32 vCPUs (AMD EPYC).", "PBEsol relaxation and search for lower states, in the DFT code (109 atoms): 151 s on 32 vCPUs (AMD EPYC).", "PBEsol relaxations and searches for lower states under strain of the perfect supercell, in the DFT code, 4 runs (108 atoms): 118 to 428 s each on 32 vCPUs (AMD EPYC).", "PBEsol relaxations and searches for lower states under strain, in the DFT code, 3 runs (109 atoms): 310 to 667 s each on 32 vCPUs (AMD EPYC).", "PBEsol saddle search, in the DFT code (109 atoms): 420 s on 32 vCPUs (AMD EPYC).", "PBEsol saddle search and search for lower states, in the DFT code (109 atoms): 1,153 s on 32 vCPUs (AMD EPYC).", "PBEsol saddle searches and searches for lower states under strain, in the DFT code, 3 runs (109 atoms): 485 to 3,861 s each on 32 vCPUs (AMD EPYC).", "r²SCAN relaxation and search for lower states of the perfect supercell, in the DFT code (108 atoms): 114 s on 32 vCPUs (AMD EPYC).", "r²SCAN relaxation and search for lower states, in the DFT code (109 atoms): 403 s on 32 vCPUs (AMD EPYC).", "r²SCAN saddle search and search for lower states, in the DFT code (109 atoms): 430 s on 32 vCPUs (AMD EPYC).", "RPBE relaxation and search for lower states of the perfect supercell, in the DFT code (108 atoms): 70 s on 32 vCPUs (AMD EPYC).", "RPBE relaxation and search for lower states, in the DFT code (109 atoms): 181 s on 32 vCPUs (AMD EPYC).", "RPBE saddle search and search for lower states, in the DFT code (109 atoms): 256 s on 32 vCPUs (AMD EPYC)."]}